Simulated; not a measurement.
{"formula": "Mg2InGa4", "space_group": "P1", "property": "plasma frequency and Fermi velocity", "method": {"name": "r²SCAN", "program": "The DFT code and BoltzTraP2 26.3.1", "known_error": "In our tests on 28 metals, its plasma frequencies missed the measured ones by 13% in the median and were mostly too high, most of all in the magnets Fe and FeSn, at 1.7 and 2.6 times the measured."}, "notes": ["BoltzTraP2 interpolated the bands from 8604 irreducible k-points. The sums over the Fermi surface are at 300 K, without spin–orbit coupling. The plasma frequency is Drude's, unscreened. All electrons are taken to have one mean free path λ, which isn't calculated. Correlations that make electrons heavier are left out."], "caution": "The crystal's structure or ground state is in some doubt; see the notes after the results.", "structure": {"cell": {"a": 5.561, "b": 6.234, "c": 8.445, "alpha": 93.3, "beta": 102.06, "gamma": 98.16}, "sites": [["Mg", "1a", 0, 0, 0], ["Mg", "1a", 0.171, 0.4967, 0.918], ["Mg", "1a", 0.3468, 0.4785, 0.5611], ["Mg", "1a", 0.5083, 0.8274, 0.2511], ["In", "1a", 0.5841, 0.0159, 0.6116], ["In", "1a", 0.8976, 0.6589, 0.6147], ["Ga", "1a", -0.026, 0.6459, 0.223], ["Ga", "1a", 0.0688, 0.0358, 0.3786], ["Ga", "1a", 0.1347, 0.1111, 0.701], ["Ga", "1a", 0.25, 0.3462, 0.2265], ["Ga", "1a", 0.4509, 0.9192, 0.9106], ["Ga", "1a", 0.6826, 0.5985, 0.8969], ["Ga", "1a", 0.6106, 0.2865, 0.0702], ["Ga", "1a", 0.7225, 0.3096, 0.3838]], "relaxed_in": "r²SCAN", "starting_structure": "a calculated one from the Alexandria database"}, "values": {"plasma_frequency_eV": 4.51, "rms_fermi_velocity_1e5_m_per_s": 7.41, "resistivity_times_mean_free_path_1e-16_ohm_m2": 19.0, "lowest_plasma_frequency_eV": 3.72, "highest_plasma_frequency_eV": 4.89, "resistivity_times_mean_free_path_along_best_axis_1e-16_ohm_m2": 16.4, "resistivity_times_mean_free_path_along_worst_axis_1e-16_ohm_m2": 26.1}, "ground_state": {"method": "r²SCAN", "program": "dft", "energy_above_hull_meV_per_atom": 94, "magnetic_order": "none"}, "notes_on_the_results": {"notes": ["The plasma frequency is 4.89 eV at 7° from a, 4.82 at 10° from b and 3.72 at 11° from the normal to the ab plane, with a root mean square of 4.51. On their own k-mesh, these sums have 0.29 states per eV and atom at the Fermi level.", "The resistivity times λ is 16.4 × 10⁻¹⁶ Ω m² at 15° from a, 17.1 at 16° from the normal to the ac plane and 26.1 at 10° from the normal to the ab plane, with a harmonic mean of 19.0.", "The remaining notes are on the crystal's structure and ground state.", "The crystal's relaxation moved far from the starting structure."]}, "run_times": {"this_property": ["r²SCAN single point with band energies, 13 runs (14 atoms, 196 k-points): from 34 s (bands at 152 k-points) to 4.0 min (bands at 2,151 k-points) on 16 vCPUs, summing to 24 min.", "BoltzTraP2, band interpolation and Boltzmann transport, 4 runs (14 atoms): from 4 s (7 bands, 152 irreducible k-points) to 55 s (8 bands, 3,076 irreducible k-points) on 4 vCPUs (Intel Xeon), summing to 75 s.", "BoltzTraP2, band interpolation and Boltzmann transport (14 atoms, 8 bands, 8,604 irreducible k-points): 4.4 min on 32 vCPUs (AMD EPYC).", "Together these used 8.8 vCPU-hours."]}}